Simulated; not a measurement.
{"subject": "Diffusion of Mg along the Σ5 (210)[001] symmetric tilt boundary of Mo (bcc)", "series": ["Solutes and the host's own atoms diffusing along the Σ5 (210)[001] symmetric tilt boundary of Mo (bcc), in which the moving element changes", "Diffusion of Mg along grain boundaries of Mo (bcc), in which the boundary changes", "Diffusion of Mg along the Σ5 (210)[001] symmetric tilt boundary of metals, in which the host changes"], "method": "Plane-wave PAW r²SCAN, at a cutoff of 450 eV, with no spin–orbit coupling, zero-point energy, tunnelling or entropy. The periodic cell has 146 sites and one defect, 7.0 Å from its images. Its size is fixed, as are the atoms at its second boundary, 13.1 Å away. The perfect crystal's cell has 128 sites, and meshes that are about as dense. A learned potential proposed the defect's forms and the hops between them, some of several atoms at once, within about 4.5 Å of the boundary. An optimiser of ours then relaxed on r²SCAN's forces the forms that might be lowest, and the forms and saddles of the lowest routes, aiming at 0.03 eV/Å, on 4 k-points and with a Gaussian smearing of 0.25 eV. Those runs had no spin. It passed by those of the host's hops that the potential, corrected by the case's DFT results, put about 0.3 eV or more under their route's top. For some lesser hop it found only a path that stays under the route's top, and no saddle. Hops in which atoms pass from site to site in a ring round the cell were left out. Each relaxed hop was traced from end to end, in steps that move no atom by more than about 1 Å, so a short one may have no points but its ends and its top. No frequencies were calculated. Each energy is a single point on 24 k-points, with a search for lower electronic states, extrapolated from a smearing of 0.15 eV. There the program solves a few k-points and interpolates to the rest, and the search's trials take a coarser mesh. The other methods are such single points on r²SCAN's deciding structures, on 24 k-points, scaled to their own volume of Mo: PBEsol (300 eV, lengths × 0.9932) and RPBE (300 eV, lengths × 1.008). Lengths, charges and moments are r²SCAN's. A route is a chain of hops that carries Mg on without end, at least partly along the named direction, and its migration barrier is its highest point over that defect's lowest form. A guest and its vacancy or extra atom travel together, within about half the cell's width, so routes on which they part are left out. Each activation energy counts from the lowest state in its own cell, so where the boundary binds the mover it can have a higher one than the crystal and still carry more. An activation energy adds the cost of forming that defect from the lowest state of Mg in the same cell, with the host's atoms taken from or given to the perfect crystal.", "known_errors": "In random cases without a gap, a second search, twice as hard and on another potential, changed the easiest direction's value by 0.03 eV on average (2% of the mean value), and by over 0.1 eV in 4 of 32, and the other direction's by 0.02 eV on average (1% of the mean value), and by over 0.1 eV in 3 of 32. In tests, mostly of metals' grain boundaries, a new search in a cell of about twice the area changed the easiest direction's value by 0.15 eV on average (8% of the mean value), and by over 0.1 eV in 7 of 12, and the other direction's by 0.13 eV on average (6% of the mean value), and by over 0.1 eV in 3 of 11. One ordered boundary or interface at 0 K isn't a real one, which is more disordered and has many routes.", "lab_check": "This sort missed its lab check, of activation energies in metals. Differences between guests in one metal were off by 0.41 eV, or 148% of their measured size. Differences between metals' self-diffusion were off by 0.50 eV, or 54% of their measured size. Most guests' measurements are of the triple product, which includes segregation, and were compared with the route's top over the guest in the perfect crystal. The median of three of our higher-energy boundaries stood for a polycrystal. Each was taken in its easiest direction, though a real polycrystal needs the harder ones too.", "clean_boundary": {"method": "r²SCAN", "crystal": "bcc", "sigma": 5, "disorientation_deg": 36.87, "energy_J_m2": 2.16, "excess_volume_A": 0.24, "work_of_separation_J_m2": 4.6, "roomiest_hole_radius_A": 2.07, "roomiest_hole_radius_in_the_bulk_A": 1.76, "repeat_in_coincidence_cells": 4, "found_by": "A search of 8,089 trials on interatomic potentials, ranked by the learned PET-MAD, varied the grains' slide, the boundary's number of atoms and its repeat, at the crystal's composition. r²SCAN relaxed the lowest candidates, and this is the lowest of those that ended soundly, or the simplest that ties with it. Another form lies within 3% of its energy."}, "doubts": ["Some of these results are doubtful; see the notes after them."], "in_the_perfect_crystal": [{"defect": "Mg on a site", "searched": {"PET-MAD": {"starts": 5, "forms": 1}, "r²SCAN": {"forms": 1}}, "forms": [{"form": "A", "Mg": {"neighbours_A": {"Mo": [2.78, 2.78, 2.78, 2.78, 2.78, 2.78, 2.78, 2.78, 3.12, 3.12, 3.12, 3.12, 3.12, 3.12]}, "next_atom_beyond_those_A": 4.46, "Voronoi_volume_A3": 16.1, "from_the_nearest_Mo_site_A": 0.0, "Bader_charge_e": 1.56}, "over_the_lowest_form_eV": {"r²SCAN": 0.0}}], "lowest_form_over_the_lowest_state_of_Mg_here_eV": {"r²SCAN": 0.0, "PBEsol": 0.0, "RPBE": 0.0}}, {"defect": "Mg in place of Mo, with one Mo vacancy", "searched": {"PET-MAD": {"starts": 25, "forms": 6, "paths": 12}, "r²SCAN": {"forms": 2, "paths": 2}}, "forms": [{"form": "A", "Mg": {"neighbours_A": {"Mo": [2.75, 2.75, 2.75, 2.82, 2.82, 2.82, 2.93, 3.03, 3.03, 3.03, 3.22, 3.22, 3.22]}, "next_atom_beyond_those_A": 4.27, "Voronoi_volume_A3": 18.2, "from_the_nearest_Mo_site_A": 0.19, "Bader_charge_e": 1.55}, "emptiest_Mo_site_before_it_was_emptied": {"neighbours_A": {"Mo": [2.73, 2.73, 2.73, 2.73, 2.73, 2.73, 2.73, 2.73, 3.15, 3.15, 3.15, 3.15, 3.15, 3.15]}, "next_atom_beyond_those_A": 4.46, "Voronoi_volume_A3": 15.6}, "nearest_atom_to_that_site_now_A": 2.54, "Mg_to_that_A": 2.54, "over_the_lowest_form_eV": {"r²SCAN": 0.0}}, {"form": "B", "Mg": {"neighbours_A": {"Mo": [2.78, 2.78, 2.78, 2.78, 2.78, 2.78, 2.78, 2.78, 3.11, 3.11, 3.11, 3.12, 3.13, 3.13]}, "next_atom_beyond_those_A": 4.45, "Voronoi_volume_A3": 16.2, "from_the_nearest_Mo_site_A": 0.01, "Bader_charge_e": 1.56}, "emptiest_Mo_site_before_it_was_emptied": {"neighbours_A": {"Mo": [2.73, 2.73, 2.73, 2.73, 2.73, 2.73, 2.73, 2.73, 3.15, 3.15, 3.15, 3.15, 3.15, 3.15]}, "next_atom_beyond_those_A": 4.46, "Voronoi_volume_A3": 15.6}, "nearest_atom_to_that_site_now_A": 2.68, "Mg_to_that_A": 4.45, "over_the_lowest_form_eV": {"r²SCAN": 0.2}}], "lowest_form_over_the_lowest_state_of_Mg_here_eV": {"r²SCAN": 2.92, "PBEsol": 2.84, "RPBE": 2.62}, "main_hops": [{"hop": 1, "between_forms": ["A", "A"], "atoms_that_move_A": [["Mg", 2.35]], "Mg_at_the_top": {"neighbours_A": {"Mo": [2.71, 2.71, 2.71, 2.71, 2.71, 2.71]}, "next_atom_beyond_those_A": 3.38, "Voronoi_volume_A3": 19.9, "Bader_charge_e": 1.54}, "top_over_its_two_ends_eV": {"r²SCAN": [0.64, 0.64]}, "top_over_the_lowest_form_eV": {"r²SCAN": 0.64}}, {"hop": 2, "between_forms": ["A", "B"], "atoms_that_move_A": [["Mo", 2.66]], "Mo_at_the_top": {"neighbours_A": {"Mo": [2.65, 2.66, 2.66, 2.69, 2.69, 2.7]}, "next_atom_beyond_those_A": 3.14, "Voronoi_volume_A3": 19.2, "Bader_charge_e": 0.04}, "top_over_its_two_ends_eV": {"r²SCAN": [1.4, 1.2]}, "top_over_the_lowest_form_eV": {"r²SCAN": 1.4}}], "lowest_route_in_any_direction": {"hops_in_a_repeat": 7, "repeat_A": 2.74, "highest_hop": 2, "migration_barrier_eV": {"r²SCAN": 1.4, "PBEsol": 1.31, "RPBE": 1.24}}}, {"defect": "Mg as an interstitial, or on a site beside an interstitial Mo atom", "not_calculated": "The learned potential put this defect's forms, and any routes that it found, over 1 eV above another's."}], "at_the_boundary": [{"defect": "Mg on a site", "searched": {"PET-MAD": {"starts": 43, "forms": 27}, "r²SCAN": {"forms": 3}}, "forms": [{"form": "A", "Mg": {"height_A": 1.17, "neighbours_A": {"Mo": [2.87, 2.87, 2.89, 2.91, 3.02, 3.06, 3.09, 3.09, 3.1, 3.12, 3.15, 3.18, 3.2, 3.46, 3.46]}, "next_atom_beyond_those_A": 4.13, "Voronoi_volume_A3": 19.1, "from_the_nearest_Mo_site_A": 0.24, "Bader_charge_e": 1.56}, "over_the_lowest_form_eV": {"r²SCAN": 0.0}}, {"form": "B", "Mg": {"height_A": 1.18, "neighbours_A": {"Mo": [2.87, 2.87, 2.9, 2.9, 3.05, 3.06, 3.07, 3.08, 3.11, 3.11, 3.15, 3.19, 3.2, 3.45, 3.46]}, "next_atom_beyond_those_A": 4.13, "Voronoi_volume_A3": 19.1, "from_the_nearest_Mo_site_A": 0.26, "Bader_charge_e": 1.56}, "over_the_lowest_form_eV": {"r²SCAN": 0.04}}, {"form": "C", "Mg": {"height_A": 1.18, "neighbours_A": {"Mo": [2.86, 2.87, 2.87, 2.92, 2.98, 3.05, 3.08, 3.1, 3.13, 3.13, 3.15, 3.18, 3.21, 3.45, 3.47]}, "next_atom_beyond_those_A": 4.13, "Voronoi_volume_A3": 19.1, "from_the_nearest_Mo_site_A": 0.3, "Bader_charge_e": 1.56}, "over_the_lowest_form_eV": {"r²SCAN": 0.07}}], "lowest_form_over_the_lowest_state_of_Mg_here_eV": {"r²SCAN": 0.0, "PBEsol": 0.0, "RPBE": 0.0}}, {"defect": "Mg in place of Mo, with one Mo vacancy", "searched": {"PET-MAD": {"starts": 329, "forms": 348, "paths": 984}, "r²SCAN": {"forms": 93, "paths": 50, "further_tops_looked_at": 43}}, "forms": [{"form": "A", "Mg": {"height_A": 1.07, "neighbours_A": {"Mo": [2.86, 2.89, 2.9, 2.93, 3.01, 3.07, 3.12, 3.13, 3.13, 3.15, 3.15, 3.15, 3.19]}, "next_atom_beyond_those_A": 3.52, "Voronoi_volume_A3": 19.3, "from_the_nearest_Mo_site_A": 0.39, "Bader_charge_e": 1.57}, "emptiest_Mo_site_before_it_was_emptied": {"height_A": 0.29, "neighbours_A": {"Mo": [2.51, 2.57, 2.59, 2.64, 2.72, 2.76, 2.78, 2.94, 3.03]}, "next_atom_beyond_those_A": 3.26, "Voronoi_volume_A3": 15.8}, "nearest_atom_to_that_site_now_A": 1.57, "Mg_to_that_A": 4.07, "host_atoms_well_off_their_sites": 2, "over_the_lowest_form_eV": {"r²SCAN": 0.0}}, {"form": "B", "Mg": {"height_A": 1.07, "neighbours_A": {"Mo": [2.85, 2.89, 2.89, 2.93, 3.0, 3.06, 3.12, 3.13, 3.13, 3.15, 3.16, 3.17, 3.2]}, "next_atom_beyond_those_A": 3.53, "Voronoi_volume_A3": 19.3, "from_the_nearest_Mo_site_A": 0.44, "Bader_charge_e": 1.57}, "emptiest_Mo_site_before_it_was_emptied": {"height_A": 0.29, "neighbours_A": {"Mo": [2.51, 2.57, 2.59, 2.64, 2.72, 2.76, 2.78, 2.94, 3.03]}, "next_atom_beyond_those_A": 3.26, "Voronoi_volume_A3": 15.8}, "nearest_atom_to_that_site_now_A": 1.58, "Mg_to_that_A": 3.84, "host_atoms_well_off_their_sites": 2, "over_the_lowest_form_eV": {"r²SCAN": 0.01}}, {"form": "C", "Mg": {"height_A": 1.05, "neighbours_A": {"Mo": [2.59, 2.63, 2.71, 2.73, 2.74, 2.76, 2.86, 2.91, 3.11, 3.15, 3.16, 3.18]}, "next_atom_beyond_those_A": 3.98, "Voronoi_volume_A3": 16.4, "from_the_nearest_Mo_site_A": 0.2, "Bader_charge_e": 1.52}, "emptiest_Mo_site_before_it_was_emptied": {"height_A": 0.29, "neighbours_A": {"Mo": [2.51, 2.57, 2.59, 2.64, 2.72, 2.76, 2.78, 2.94, 3.03]}, "next_atom_beyond_those_A": 3.26, "Voronoi_volume_A3": 15.8}, "nearest_atom_to_that_site_now_A": 1.51, "Mg_to_that_A": 5.33, "host_atoms_well_off_their_sites": 2, "over_the_lowest_form_eV": {"r²SCAN": 0.69}}, {"form": "D", "Mg": {"height_A": 0.95, "neighbours_A": {"Mo": [2.84, 2.85, 2.89, 2.9, 2.99, 3.02, 3.08, 3.2, 3.2, 3.21, 3.22, 3.29, 3.31, 3.46, 3.61, 3.69]}, "next_atom_beyond_those_A": 4.18, "Voronoi_volume_A3": 19.6, "from_the_nearest_Mo_site_A": 0.67, "Bader_charge_e": 1.56}, "emptiest_Mo_site_before_it_was_emptied": {"height_A": 1.03, "neighbours_A": {"Mo": [2.55, 2.63, 2.65, 2.65, 2.7, 2.73, 2.8, 3.05, 3.08, 3.13, 3.19, 3.26, 3.33]}, "next_atom_beyond_those_A": 4.12, "Voronoi_volume_A3": 15.8}, "nearest_atom_to_that_site_now_A": 1.86, "Mg_to_that_A": 3.28, "host_atoms_well_off_their_sites": 1, "over_the_lowest_form_eV": {"r²SCAN": 1.31}}, {"form": "E", "Mg": {"height_A": 0.95, "neighbours_A": {"Mo": [2.7, 2.7, 2.71, 2.75, 2.86, 2.87, 2.97, 2.98, 3.0, 3.11, 3.3, 3.38]}, "next_atom_beyond_those_A": 4.01, "Voronoi_volume_A3": 17.9, "from_the_nearest_Mo_site_A": 0.39, "Bader_charge_e": 1.51}, "emptiest_Mo_site_before_it_was_emptied": {"height_A": 1.03, "neighbours_A": {"Mo": [2.55, 2.63, 2.65, 2.65, 2.7, 2.73, 2.8, 3.05, 3.08, 3.13, 3.19, 3.26, 3.33]}, "next_atom_beyond_those_A": 4.12, "Voronoi_volume_A3": 15.8}, "nearest_atom_to_that_site_now_A": 2.07, "Mg_to_that_A": 2.52, "host_atoms_well_off_their_sites": 2, "over_the_lowest_form_eV": {"r²SCAN": 1.4}}, {"form": "F", "Mg": {"height_A": 0.01, "neighbours_A": {"Mo": [2.65, 2.67, 2.67, 2.72, 2.75, 2.94, 3.05, 3.2, 3.29]}, "next_atom_beyond_those_A": 3.39, "Voronoi_volume_A3": 19.1, "from_the_nearest_Mo_site_A": 0.83, "Bader_charge_e": 1.51}, "emptiest_Mo_site_before_it_was_emptied": {"height_A": 1.01, "neighbours_A": {"Mo": [2.57, 2.58, 2.64, 2.65, 2.72, 2.75, 2.8, 3.01, 3.05, 3.17, 3.19]}, "next_atom_beyond_those_A": 3.34, "Voronoi_volume_A3": 16.0}, "nearest_atom_to_that_site_now_A": 1.9, "Mg_to_that_A": 1.9, "over_the_lowest_form_eV": {"r²SCAN": 1.62}}, {"form": "G", "Mg": {"height_A": 0.17, "neighbours_A": {"Mo": [2.6, 2.62, 2.65, 2.67, 2.86, 2.89, 2.91, 2.93, 3.07, 3.31, 3.35]}, "next_atom_beyond_those_A": 3.71, "Voronoi_volume_A3": 17.4, "from_the_nearest_Mo_site_A": 0.53, "Bader_charge_e": 1.51}, "emptiest_Mo_site_before_it_was_emptied": {"height_A": 1.05, "neighbours_A": {"Mo": [2.58, 2.65, 2.65, 2.66, 2.69, 2.72, 2.86, 2.94, 3.05, 3.11, 3.13, 3.18, 3.3]}, "next_atom_beyond_those_A": 4.13, "Voronoi_volume_A3": 15.7}, "nearest_atom_to_that_site_now_A": 2.16, "Mg_to_that_A": 3.3, "host_atoms_well_off_their_sites": 1, "over_the_lowest_form_eV": {"r²SCAN": 2.02}}, {"form": "H", "Mg": {"height_A": 1.12, "neighbours_A": {"Mo": [2.87, 2.88, 2.88, 2.91, 3.01, 3.11, 3.12, 3.12, 3.13, 3.15, 3.16, 3.19, 3.48, 3.5]}, "next_atom_beyond_those_A": 4.07, "Voronoi_volume_A3": 20.7, "from_the_nearest_Mo_site_A": 0.29, "Bader_charge_e": 1.55}, "emptiest_Mo_site_before_it_was_emptied": {"height_A": 1.48, "neighbours_A": {"Mo": [2.7, 2.71, 2.72, 2.8, 2.8, 2.82, 2.87, 3.15, 3.2, 3.26, 3.27, 3.29, 3.33, 3.33]}, "next_atom_beyond_those_A": 3.55, "Voronoi_volume_A3": 17.6}, "nearest_atom_to_that_site_now_A": 2.59, "Mg_to_that_A": 3.02, "over_the_lowest_form_eV": {"r²SCAN": 2.05}}], "main_hops": [{"hop": 1, "between_forms": ["E", "C"], "atoms_that_move_A": [["Mo", 2.83], ["Mo", 2.55], ["Mg", 2.5], ["Mo", 2.23], ["Mo", 1.65], ["Mo", 1.13], ["Mo", 1.06]], "Mg_at_the_top": {"height_A": 1.08, "neighbours_A": {"Mo": [2.56, 2.67, 2.68, 2.7, 2.71, 2.73, 2.9, 2.92, 3.1, 3.11, 3.12, 3.13]}, "next_atom_beyond_those_A": 4.24, "Voronoi_volume_A3": 16.1, "Bader_charge_e": 1.52}, "top_over_its_two_ends_eV": {"r²SCAN": [1.28, 1.99]}, "top_over_the_lowest_form_eV": {"r²SCAN": 2.68}}, {"hop": 2, "between_forms": ["one that isn't listed", "one that isn't listed"], "atoms_that_move_A": [["Mo", 2.3], ["Mo", 1.67], ["Mo", 0.84]], "Mo_at_the_top": {"height_A": 0.18, "neighbours_A": {"Mo": [2.51, 2.54, 2.6, 2.62, 2.79], "Mg": [2.87]}, "next_atom_beyond_those_A": 3.16, "Voronoi_volume_A3": 19.0, "Bader_charge_e": -0.19}, "top_over_the_lowest_form_eV": {"r²SCAN": 2.73}}, {"hop": 3, "between_forms": ["one that isn't listed", "one that isn't listed"], "atoms_that_move_A": [["Mg", 2.5]], "Mg_at_the_top": {"height_A": 2.17, "neighbours_A": {"Mo": [2.66, 2.66, 2.73, 2.76, 2.79, 2.85, 2.98, 3.15]}, "next_atom_beyond_those_A": 3.49, "Voronoi_volume_A3": 20.5, "Bader_charge_e": 1.52}, "top_over_the_lowest_form_eV": {"r²SCAN": 2.75}}, {"hop": 4, "between_forms": ["H", "D"], "atoms_that_move_A": [["Mo", 2.76], ["Mg", 2.59], ["Mo", 0.87]], "Mg_at_the_top": {"height_A": 0.1, "neighbours_A": {"Mo": [2.74, 2.74, 2.78, 2.85, 2.88, 2.92, 3.07, 3.08, 3.34]}, "next_atom_beyond_those_A": 3.56, "Voronoi_volume_A3": 22.0, "Bader_charge_e": 1.52}, "top_over_its_two_ends_eV": {"r²SCAN": [0.73, 1.47]}, "top_over_the_lowest_form_eV": {"r²SCAN": 2.78}}, {"hop": 5, "between_forms": ["G", "F"], "atoms_that_move_A": [["Mo", 2.33], ["Mg", 0.99], ["Mo", 0.81]], "Mg_at_the_top": {"height_A": 0.25, "neighbours_A": {"Mo": [2.59, 2.65, 2.66, 2.69, 2.7, 2.8, 2.85, 2.87, 3.14]}, "next_atom_beyond_those_A": 3.42, "Voronoi_volume_A3": 17.1, "Bader_charge_e": 1.49}, "top_over_its_two_ends_eV": {"r²SCAN": [0.77, 1.17]}, "top_over_the_lowest_form_eV": {"r²SCAN": 2.79}}], "lowest_route_along_[001]": {"hops_in_a_repeat": 30, "repeat_A": {"[001]": 12.6, "[1-20]": 0.0}, "highest_hop": 1, "migration_barrier_eV": {"r²SCAN": 2.68, "PBEsol": 2.74, "RPBE": 2.59}}, "lowest_route_along_[1-20]": {"highest_hop": 5, "migration_barrier_eV": {"r²SCAN": 2.79, "PBEsol": 2.91, "RPBE": 2.71}}}, {"defect": "Mg as an interstitial, or on a site beside an interstitial Mo atom", "searched": {"PET-MAD": {"starts": 344, "forms": 160, "paths": 1892}, "r²SCAN": {"forms": 47, "paths": 13, "further_tops_looked_at": 35}}, "forms": [{"form": "A", "Mg": {"height_A": 1.2, "neighbours_A": {"Mo": [2.77, 2.84, 2.85, 2.87, 2.94, 3.05, 3.09, 3.2, 3.21, 3.22, 3.22, 3.23, 3.34, 3.43]}, "next_atom_beyond_those_A": 3.53, "Voronoi_volume_A3": 19.3, "from_the_nearest_Mo_site_A": 0.24, "Bader_charge_e": 1.56}, "Mo_atom_farthest_off_a_site": {"height_A": 0.12, "neighbours_A": {"Mo": [2.3, 2.4, 2.55, 2.6, 2.75, 2.78]}, "next_atom_beyond_those_A": 3.0, "Voronoi_volume_A3": 15.7, "from_the_nearest_Mo_site_A": 1.68}, "Mg_to_that_A": 3.65, "host_atoms_well_off_their_sites": 1, "over_the_lowest_form_eV": {"r²SCAN": 0.0}}, {"form": "B", "Mg": {"height_A": 1.19, "neighbours_A": {"Mo": [2.77, 2.84, 2.85, 2.86, 2.94, 3.05, 3.08, 3.21, 3.22, 3.22, 3.22, 3.23, 3.32, 3.44, 3.54, 3.64]}, "next_atom_beyond_those_A": 4.15, "Voronoi_volume_A3": 19.2, "from_the_nearest_Mo_site_A": 0.29, "Bader_charge_e": 1.56}, "Mo_atom_farthest_off_a_site": {"height_A": 0.13, "neighbours_A": {"Mo": [2.3, 2.41, 2.55, 2.61, 2.74, 2.78]}, "next_atom_beyond_those_A": 3.0, "Voronoi_volume_A3": 15.7, "from_the_nearest_Mo_site_A": 1.67}, "Mg_to_that_A": 3.64, "host_atoms_well_off_their_sites": 1, "over_the_lowest_form_eV": {"r²SCAN": 0.03}}, {"form": "C", "Mg": {"height_A": 1.14, "neighbours_A": {"Mo": [2.77, 2.84, 2.9, 2.92, 2.93, 3.09, 3.1, 3.14, 3.19, 3.21, 3.27, 3.27, 3.32, 3.47, 3.52, 3.53]}, "next_atom_beyond_those_A": 4.11, "Voronoi_volume_A3": 19.4, "from_the_nearest_Mo_site_A": 0.28, "Bader_charge_e": 1.57}, "Mo_atom_farthest_off_a_site": {"height_A": 0.03, "neighbours_A": {"Mo": [2.31, 2.48, 2.56, 2.56, 2.77, 2.84]}, "next_atom_beyond_those_A": 3.07, "Voronoi_volume_A3": 16.0, "from_the_nearest_Mo_site_A": 1.6}, "Mg_to_that_A": 3.47, "host_atoms_well_off_their_sites": 1, "over_the_lowest_form_eV": {"r²SCAN": 0.04}}, {"form": "D", "Mg": {"height_A": 0.0, "neighbours_A": {"Mo": [2.36, 2.36, 2.62, 2.63, 2.79, 2.8, 2.9, 2.91, 2.91, 2.93]}, "next_atom_beyond_those_A": 3.75, "Voronoi_volume_A3": 14.8, "from_the_nearest_Mo_site_A": 1.67, "Bader_charge_e": 1.48}, "over_the_lowest_form_eV": {"r²SCAN": 0.35}}, {"form": "E", "Mg": {"height_A": 0.05, "neighbours_A": {"Mo": [2.36, 2.37, 2.57, 2.78, 2.81, 2.81, 2.94, 2.95]}, "next_atom_beyond_those_A": 2.98, "Voronoi_volume_A3": 15.5, "from_the_nearest_Mo_site_A": 1.72, "Bader_charge_e": 1.48}, "host_atoms_well_off_their_sites": 1, "over_the_lowest_form_eV": {"r²SCAN": 0.49}}, {"form": "F", "Mg": {"height_A": 1.11, "neighbours_A": {"Mo": [2.67, 2.67, 2.72, 2.74, 2.81, 2.84, 2.86, 2.88, 3.0, 3.12, 3.13, 3.13, 3.23]}, "next_atom_beyond_those_A": 3.73, "Voronoi_volume_A3": 16.4, "from_the_nearest_Mo_site_A": 0.14, "Bader_charge_e": 1.54}, "Mo_atom_farthest_off_a_site": {"height_A": 0.02, "neighbours_A": {"Mo": [2.31, 2.33, 2.56, 2.6, 2.76, 2.83, 2.96, 2.96, 2.98], "Mg": [2.88]}, "next_atom_beyond_those_A": 3.74, "Voronoi_volume_A3": 14.6, "from_the_nearest_Mo_site_A": 1.66}, "Mg_to_that_A": 2.88, "host_atoms_well_off_their_sites": 1, "over_the_lowest_form_eV": {"r²SCAN": 0.52}}, {"form": "G", "Mg": {"height_A": 0.33, "neighbours_A": {"Mo": [2.56, 2.66, 2.67, 2.7, 2.74, 2.77, 2.84, 2.86, 2.96, 3.01, 3.19]}, "next_atom_beyond_those_A": 3.8, "Voronoi_volume_A3": 16.4, "from_the_nearest_Mo_site_A": 0.67, "Bader_charge_e": 1.52}, "Mo_atom_farthest_off_a_site": {"height_A": 0.06, "neighbours_A": {"Mo": [2.26, 2.41, 2.58, 2.67, 2.92], "Mg": [2.7]}, "next_atom_beyond_those_A": 2.98, "Voronoi_volume_A3": 15.7, "from_the_nearest_Mo_site_A": 1.49}, "Mg_to_that_A": 2.7, "host_atoms_well_off_their_sites": 1, "over_the_lowest_form_eV": {"r²SCAN": 0.55}}], "main_hops": [{"hop": 1, "between_forms": ["one that isn't listed", "one that isn't listed"], "atoms_that_move_A": [["Mg", 3.31]], "Mg_at_the_top": {"height_A": 0.03, "neighbours_A": {"Mo": [2.34, 2.55, 2.58, 2.63, 2.64, 2.87, 2.88]}, "next_atom_beyond_those_A": 3.15, "Voronoi_volume_A3": 16.2, "Bader_charge_e": 1.49}, "top_over_the_lowest_form_eV": {"r²SCAN": 0.77}}, {"hop": 2, "between_forms": ["E", "D"], "atoms_that_move_A": [["Mg", 3.28]], "Mg_at_the_top": {"height_A": 0.03, "neighbours_A": {"Mo": [2.33, 2.56, 2.58, 2.63, 2.64, 2.87, 2.88]}, "next_atom_beyond_those_A": 3.16, "Voronoi_volume_A3": 16.2, "Bader_charge_e": 1.49}, "top_over_its_two_ends_eV": {"r²SCAN": [0.3, 0.43]}, "top_over_the_lowest_form_eV": {"r²SCAN": 0.78}}, {"hop": 3, "between_forms": ["F", "G"], "atoms_that_move_A": [["Mo", 2.91], ["Mg", 2.77], ["Mo", 2.32]], "Mg_at_the_top": {"height_A": 0.95, "neighbours_A": {"Mo": [2.43, 2.52, 2.54, 2.68, 2.73, 2.73, 2.75, 2.84]}, "next_atom_beyond_those_A": 3.3, "Voronoi_volume_A3": 15.6, "Bader_charge_e": 1.49}, "top_over_its_two_ends_eV": {"r²SCAN": [1.47, 1.44]}, "top_over_the_lowest_form_eV": {"r²SCAN": 1.99}}], "lowest_route_along_[001]": {"hops_in_a_repeat": 7, "repeat_A": {"[001]": 12.6, "[1-20]": 0.0}, "highest_hop": 2, "migration_barrier_eV": {"r²SCAN": 0.78, "PBEsol": 0.81, "RPBE": 0.83}}, "lowest_route_along_[1-20]": {"hops_in_a_repeat": 10, "repeat_A": {"[001]": 0.0, "[1-20]": 7.04}, "highest_hop": 3, "migration_barrier_eV": {"r²SCAN": 1.99, "PBEsol": 1.9, "RPBE": 1.9}}}], "result": {"in the perfect crystal": {"carried_in_r²SCAN_by": "Mg in place of Mo, with one Mo vacancy", "activation_energy_eV": {"r²SCAN": 4.31, "PBEsol": 4.15, "RPBE": 3.86}}, "along [001]": {"carried_in_r²SCAN_by": "Mg as an interstitial, or on a site beside an interstitial Mo atom", "activation_energy_eV": {"r²SCAN": 2.98, "PBEsol": 2.97, "RPBE": 2.87}}, "along [1-20]": {"carried_in_r²SCAN_by": "Mg in place of Mo, with one Mo vacancy", "activation_energy_eV": {"r²SCAN": 3.35, "PBEsol": 3.38, "RPBE": 3.12}}, "segregation_energy_eV_negative_if_bound": {"r²SCAN": -0.64, "PBEsol": -0.53, "RPBE": -0.59}, "easiest_top_over_the_lowest_state_in_the_perfect_crystal_eV": {"r²SCAN": 2.34, "PBEsol": 2.44, "RPBE": 2.28}, "easiest_direction_less_the_perfect_crystal_eV": {"r²SCAN": -1.33, "PBEsol": -1.18, "RPBE": -0.99}, "agreement": "The methods agree on the sign. In r²SCAN, PBEsol and RPBE the activation energy is lower along the boundary. They span 0.34 eV, or 26% of the largest.", "with_the_segregation_energy_counted": {"about": "That difference plus the segregation energy is the change in the activation energy of the flux of Mg, while it's dilute and in equilibrium with the perfect crystal. A strongly bound one soon fills its sites, and then gains less.", "easiest_direction_less_the_perfect_crystal_eV": {"r²SCAN": -1.97, "PBEsol": -1.7, "RPBE": -1.58}, "agreement": "The methods agree on the sign. In r²SCAN, PBEsol and RPBE that flux has a lower activation energy along the boundary. They span 0.39 eV, or 20% of the largest."}, "log10_rates": {"about": "The common logarithm of (kT/h) exp(−E/kT), per second, with that activation energy as E. The prefactor is assumed, and entropies and correlation are left out, so it may be off by a few powers of ten.", "at_100_C": {"easiest direction": {"r²SCAN": -27.4, "PBEsol": -27.2, "RPBE": -25.9, "spread": 1.5}, "perfect crystal": {"r²SCAN": -45.3, "PBEsol": -43.2, "RPBE": -39.2, "spread": 6.1}}, "at_400_C": {"easiest direction": {"r²SCAN": -9.2, "PBEsol": -9.1, "RPBE": -8.3, "spread": 0.9}, "perfect crystal": {"r²SCAN": -19.1, "PBEsol": -17.9, "RPBE": -15.8, "spread": 3.3}}}}, "structures": {"of": "Mg as an interstitial, or on a site beside an interstitial Mo atom, at the boundary, relaxed in r²SCAN", "cell_A": [[12.6031, 0.0, 0.0], [0.0, 7.0453, 0.0], [0.0, 0.0, 26.1918]], "boundary_at_z_A": 13.1, "symbols": "Mo Mo Mo Mo Mo Mo Mo Mo Mo Mo Mo Mo Mo Mo Mo Mo Mo Mo Mo Mo Mo Mo Mo Mo Mo Mo Mo Mo Mo Mo Mo Mo Mo Mo Mo Mo Mo Mo Mo Mo Mo Mo Mo Mo Mo Mo Mo Mo Mo Mo Mo Mo Mo Mo Mo Mo Mo Mo Mo Mo Mo Mo Mo Mo Mo Mo Mo Mo Mo Mo Mo Mo Mo Mo Mo Mo Mo Mo Mo Mo Mo Mo Mo Mo Mo Mo Mo Mo Mo Mo Mo Mo Mo Mo Mo Mo Mo Mo Mo Mo Mo Mo Mo Mo Mo Mo Mo Mo Mo Mo Mo Mo Mo Mo Mo Mo Mo Mo Mo Mo Mo Mo Mo Mo Mo Mo Mo Mo Mo Mo Mo Mo Mo Mo Mo Mo Mo Mo Mo Mo Mo Mo Mo Mo Mo Mo Mg", "lowest_form_A": [[9.45, 1.68, 0.0], [4.4, 1.76, 0.13], [6.96, 1.77, 0.29], [11.81, 4.15, 1.01], [2.4, 4.18, 1.03], [8.64, 4.18, 1.04], [5.54, 4.22, 1.05], [0.78, 6.44, 1.41], [10.29, 6.4, 1.43], [3.93, 6.38, 1.48], [7.13, 6.35, 1.51], [11.78, 6.35, 24.68], [2.38, 6.38, 24.72], [8.61, 6.4, 24.76], [5.52, 6.44, 24.79], [0.76, 4.22, 25.15], [10.26, 4.18, 25.15], [3.9, 4.18, 25.16], [7.09, 4.15, 25.18], [11.94, 1.77, 25.9], [1.9, 1.76, 26.06], [11.83, 1.43, 2.26], [2.44, 1.42, 2.35], [8.67, 1.4, 2.44], [5.54, 1.4, 2.47], [0.82, 3.54, 3.01], [10.25, 3.54, 3.02], [3.99, 3.55, 3.05], [7.1, 3.54, 3.07], [11.85, 5.68, 3.64], [2.39, 5.68, 3.67], [8.7, 5.67, 3.7], [5.54, 5.67, 3.71], [0.81, 0.72, 4.38], [10.28, 0.71, 4.39], [3.96, 0.72, 4.42], [7.12, 0.72, 4.43], [11.85, 2.86, 5.07], [2.39, 2.86, 5.1], [8.7, 2.86, 5.14], [5.54, 2.86, 5.16], [0.82, 4.96, 5.77], [10.28, 4.96, 5.78], [3.97, 4.97, 5.8], [7.12, 4.97, 5.82], [11.85, 7.08, 6.47], [2.4, 0.03, 6.48], [8.7, 7.08, 6.5], [5.54, 0.03, 6.54], [0.82, 2.15, 7.19], [10.28, 2.14, 7.19], [3.97, 2.15, 7.22], [7.12, 2.15, 7.22], [11.86, 4.25, 7.85], [2.39, 4.27, 7.87], [8.71, 4.27, 7.89], [5.55, 4.27, 7.94], [0.82, 6.39, 8.58], [10.29, 6.39, 8.59], [3.98, 6.38, 8.59], [7.12, 6.38, 8.61], [11.86, 1.45, 9.3], [2.37, 1.45, 9.27], [8.75, 1.46, 9.27], [5.55, 1.42, 9.32], [0.81, 3.58, 9.97], [10.31, 3.56, 9.98], [3.95, 3.6, 9.98], [7.14, 3.59, 9.99], [11.85, 5.7, 10.58], [2.35, 5.7, 10.61], [8.8, 5.66, 10.64], [5.7, 7.4, 12.98], [0.74, 0.75, 11.49], [10.29, 0.69, 11.62], [3.81, 0.74, 11.31], [7.39, 0.76, 11.31], [11.84, 2.88, 12.04], [2.34, 2.89, 12.02], [8.74, 2.96, 12.03], [5.53, 2.9, 11.96], [0.68, 5.32, 12.78], [10.67, 5.33, 12.95], [3.21, 5.2, 13.09], [8.14, 5.35, 13.14], [5.63, 4.89, 13.65], [0.76, 2.98, 14.1], [10.19, 2.88, 14.13], [4.0, 2.78, 14.14], [7.1, 2.74, 14.15], [11.83, 0.62, 14.53], [5.56, 5.65, 10.83], [8.66, 0.65, 14.58], [5.39, 0.65, 15.24], [0.69, 5.57, 15.39], [10.14, 5.63, 15.46], [3.88, 5.56, 15.64], [7.08, 5.61, 15.64], [11.77, 3.51, 16.14], [2.34, 3.47, 16.16], [8.62, 3.49, 16.2], [5.49, 3.48, 16.31], [0.72, 1.37, 16.78], [10.21, 1.36, 16.8], [3.83, 1.38, 16.99], [7.11, 1.38, 16.98], [11.78, 6.33, 17.52], [2.3, 6.32, 17.57], [8.65, 6.33, 17.59], [5.48, 6.27, 17.74], [0.74, 4.2, 18.23], [10.22, 4.2, 18.26], [3.9, 4.19, 18.35], [7.06, 4.19, 18.36], [11.78, 2.09, 18.92], [2.31, 2.1, 18.99], [8.65, 2.09, 19.0], [5.48, 2.08, 19.05], [0.75, -0.02, 19.64], [10.22, 7.03, 19.65], [3.9, -0.03, 19.74], [7.07, 7.02, 19.75], [11.78, 4.92, 20.35], [2.33, 4.93, 20.39], [8.64, 4.92, 20.4], [5.49, 4.9, 20.46], [0.75, 2.82, 21.02], [10.21, 2.82, 21.05], [3.9, 2.81, 21.1], [7.07, 2.81, 21.13], [11.79, 0.68, 21.74], [2.33, 0.68, 21.78], [8.63, 0.68, 21.8], [5.49, 0.67, 21.83], [0.76, 5.64, 22.46], [10.22, 5.65, 22.48], [3.91, 5.65, 22.53], [7.07, 5.66, 22.56], [11.81, 3.52, 23.12], [2.32, 3.52, 23.14], [8.66, 3.52, 23.17], [5.48, 3.5, 23.2], [0.76, 1.38, 23.72], [10.24, 1.38, 23.75], [3.86, 1.4, 23.84], [7.08, 1.41, 23.94], [2.31, 0.59, 14.29]], "top_of_the_easiest_route_A": [[9.45, 1.68, 0.0], [4.4, 1.76, 0.13], [6.96, 1.77, 0.29], [11.81, 4.15, 1.01], [2.4, 4.18, 1.03], [8.64, 4.18, 1.04], [5.54, 4.22, 1.05], [0.78, 6.44, 1.41], [10.29, 6.4, 1.43], [3.93, 6.38, 1.48], [7.13, 6.35, 1.51], [11.78, 6.35, 24.68], [2.38, 6.38, 24.72], [8.61, 6.4, 24.76], [5.52, 6.44, 24.79], [0.76, 4.22, 25.15], [10.26, 4.18, 25.15], [3.9, 4.18, 25.16], [7.09, 4.15, 25.18], [11.94, 1.77, 25.9], [1.9, 1.76, 26.06], [11.82, 1.43, 2.27], [2.43, 1.42, 2.36], [8.66, 1.4, 2.44], [5.53, 1.39, 2.46], [0.81, 3.54, 3.02], [10.24, 3.54, 3.03], [3.98, 3.54, 3.05], [7.1, 3.54, 3.07], [11.83, 5.68, 3.65], [2.37, 5.68, 3.67], [8.69, 5.67, 3.7], [5.53, 5.67, 3.71], [0.79, 0.71, 4.38], [10.27, 0.71, 4.41], [3.94, 0.72, 4.41], [7.11, 0.71, 4.43], [11.83, 2.85, 5.1], [2.37, 2.86, 5.11], [8.69, 2.85, 5.14], [5.53, 2.86, 5.15], [0.8, 4.96, 5.79], [10.26, 4.96, 5.81], [3.95, 4.96, 5.78], [7.11, 4.97, 5.82], [11.83, 7.07, 6.5], [2.36, 0.02, 6.48], [8.68, 7.07, 6.53], [5.53, 0.02, 6.51], [0.78, 2.14, 7.2], [10.26, 2.13, 7.23], [3.94, 2.16, 7.17], [7.12, 2.14, 7.22], [11.82, 4.24, 7.89], [2.37, 4.26, 7.91], [8.69, 4.24, 7.92], [5.53, 4.27, 7.93], [0.81, 6.37, 8.62], [10.25, 6.38, 8.62], [3.94, 6.35, 8.52], [7.09, 6.37, 8.64], [11.82, 1.43, 9.34], [2.33, 1.44, 9.22], [8.68, 1.43, 9.36], [5.57, 1.45, 9.23], [0.79, 3.55, 10.02], [10.25, 3.56, 10.0], [3.94, 3.64, 9.98], [7.1, 3.56, 10.04], [11.83, 5.69, 10.62], [2.34, 5.65, 10.78], [8.68, 5.69, 10.63], [5.55, 5.65, 10.79], [0.84, 0.68, 11.58], [10.25, 0.75, 11.59], [3.96, 0.84, 10.94], [7.05, 0.67, 11.6], [11.8, 2.89, 12.05], [2.35, 2.77, 12.01], [8.68, 2.88, 12.05], [5.52, 2.78, 12.03], [0.14, 5.42, 13.08], [10.26, 5.32, 12.78], [2.52, 4.87, 13.48], [7.78, 5.4, 13.1], [5.38, 4.91, 13.48], [0.78, 2.83, 14.15], [10.23, 2.94, 14.11], [3.94, 2.71, 14.19], [7.09, 2.83, 14.16], [11.74, 0.63, 14.49], [2.15, 0.7, 14.86], [8.73, 0.62, 14.5], [5.7, 0.69, 14.86], [0.78, 5.6, 15.58], [10.23, 5.61, 15.38], [3.94, 5.63, 15.6], [7.09, 5.61, 15.59], [11.8, 3.5, 16.16], [2.37, 3.49, 16.24], [8.65, 3.5, 16.17], [5.49, 3.49, 16.25], [0.75, 1.38, 16.86], [10.22, 1.36, 16.79], [3.93, 1.37, 16.92], [7.1, 1.37, 16.88], [11.79, 6.34, 17.55], [2.35, 6.32, 17.62], [8.67, 6.33, 17.56], [5.51, 6.32, 17.63], [0.77, 4.2, 18.29], [10.22, 4.2, 18.25], [3.93, 4.2, 18.33], [7.08, 4.19, 18.32], [11.79, 2.1, 18.95], [2.35, 2.09, 18.99], [8.66, 2.1, 18.97], [5.51, 2.09, 19.01], [0.77, -0.01, 19.66], [10.22, 7.03, 19.65], [3.93, -0.02, 19.71], [7.08, 7.03, 19.7], [11.79, 4.93, 20.36], [2.35, 4.92, 20.4], [8.65, 4.92, 20.39], [5.51, 4.92, 20.42], [0.77, 2.82, 21.04], [10.22, 2.82, 21.03], [3.93, 2.82, 21.1], [7.08, 2.82, 21.1], [11.79, 0.68, 21.75], [2.35, 0.68, 21.78], [8.64, 0.68, 21.78], [5.51, 0.68, 21.82], [0.77, 5.64, 22.47], [10.22, 5.64, 22.48], [3.93, 5.65, 22.52], [7.08, 5.66, 22.54], [11.81, 3.52, 23.12], [2.33, 3.52, 23.15], [8.66, 3.52, 23.16], [5.49, 3.51, 23.19], [0.77, 1.37, 23.73], [10.24, 1.39, 23.75], [3.87, 1.4, 23.84], [7.08, 1.41, 23.92], [3.91, 0.03, 13.12]]}, "notes_on_the_results": {"doubts": ["For Mg in place of Mo, with one Mo vacancy, at the boundary: in this narrow cell it can travel through its periodic image, by a closed row of displaced atoms or by leaving a part of itself behind, which is no lone defect's route. Such forms, and the hops whose proposed paths do so, were set aside. ", "For Mg in place of Mo, with one Mo vacancy, at the boundary: its highest hop along [001] moves 7 atoms at once, by 13.9 Å in all, in a cell only 7.0 Å wide, so its barrier may depend on that width.", "For Mg as an interstitial, or on a site beside an interstitial Mo atom, at the boundary: in this narrow cell it can travel through its periodic image, by a closed row of displaced atoms or by leaving a part of itself behind, which is no lone defect's route. Such forms, and the hops whose proposed paths do so, were set aside. ", "For Mg as an interstitial, or on a site beside an interstitial Mo atom, at the boundary: its highest hop along [1-20] moves 3 atoms at once, by 8.0 Å in all, in a cell only 7.0 Å wide, so its barrier may depend on that width."]}, "run_times": ["search for forms and paths on the learned potential PET-MAD, 61 runs (127 to 147 atoms): 2 to 3,639 s each on 8 vCPUs (AMD EPYC, AMD EPYC 9755, Intel Xeon).", "search for forms and paths on the learned potential PET-MAD, 6 runs (145 to 147 atoms): 27 to 9,662 s each on 16 vCPUs (AMD EPYC, AMD EPYC 9755).", "force constants on the learned potential PET-MAD, from which DFT's optimiser starts, 57 runs (145 to 147 atoms): 40 to 368 s each on 8 vCPUs (AMD EPYC, AMD EPYC 9755, Intel Xeon).", "r²SCAN relaxations of forms, paths and saddles in the DFT code, 70 runs (145 to 147 atoms): 10 to 275 s each on one H100.", "r²SCAN single point, with a search for lower electronic states, in the DFT code, 31 runs (127 to 147 atoms): 32 to 63 s each on one H100.", "PBEsol stresses of the perfect crystal, for its lattice, in the DFT code (1 atoms): 5 s on 16 vCPUs (AMD EPYC).", "PBEsol single point, with a search for lower electronic states, in the DFT code, 15 runs (127 to 147 atoms): 22 to 33 s each on one H100.", "RPBE stresses of the perfect crystal, for its lattice, in the DFT code (1 atoms): 4 s on 16 vCPUs (AMD EPYC).", "RPBE single point, with a search for lower electronic states, in the DFT code, 15 runs (127 to 147 atoms): 19 to 29 s each on one H100.", "r²SCAN single point, with a search for lower electronic states, in the DFT code (146 atoms): 46 s on one H200.", "PBEsol single point, with a search for lower electronic states, in the DFT code (146 atoms): 21 s on one H200.", "RPBE single point, with a search for lower electronic states, in the DFT code (146 atoms): 22 s on one H200.", "r²SCAN relaxations of forms, paths and saddles in the DFT code, 5 runs (127 to 128 atoms): 361 to 1,379 s each on 8 vCPUs (AMD EPYC 9755).", "r²SCAN single point, with a search for lower electronic states, in the DFT code (128 atoms): 265 s on 16 vCPUs (AMD EPYC).", "PBEsol single point, with a search for lower electronic states, in the DFT code (128 atoms): 143 s on 16 vCPUs (AMD EPYC).", "RPBE single point, with a search for lower electronic states, in the DFT code (128 atoms): 108 s on 16 vCPUs (AMD EPYC)."]}